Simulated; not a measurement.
{"formula": "Ce4NpS10", "space_group": "I4/m", "property": "relaxed structure and formation energy", "method": {"name": "r²SCAN", "program": "dft", "known_error": "On compounds of Pa to Cm in our tests, with or without rVV10, it missed over 50 measured formation enthalpies by 0.07 to 0.08 eV per atom and 147 volumes by 2.2% on average."}, "notes": ["A learned potential took the relaxation's first steps, and DFT finished it. No distortion of lower symmetry was looked for, except any that an order of spins or orbitals brings, so the crystal may be unstable against one.", "The values with spin–orbit coupling rest on a further run, with no atom moved and the spins started along c. All the others leave it out. With Pa to Cm we haven't tested the coupling's effect on the formation energy against measurement, and it can differ much between functionals and between programs.", "The hull is built from a list of measured and predicted phases of these elements, in the same method. Most of those were relaxed by a learned potential and then loosely by DFT, which in a few left the potential's cell as it was.", "In our tests the cohesive energies of Th to Cm missed by up to 1 eV per atom.", "A label such as S1 counts that element's sites, in the structure's order.", "The formation energy is relative to fcc Ce, α-Np and orthorhombic S₈.", "Our list of phases has no other structure of this formula, so none was compared.", "r²SCAN leaves the 4f electron of trivalent Ce at the Fermi level, which can make an insulator a metal. A partly filled 4f shell has several states in r²SCAN, and a calculation can end in one that is up to 0.1 eV per atom above the lowest.", "A partly filled 5f shell has several states in r²SCAN, and a calculation can end in one that is up to 0.1 eV per atom above the lowest, with another gap and another ranking of the magnetic orders.", "The moments on neptunium are the spins alone, without the orbital moment, which opposes the spin and is usually as large or larger. The real moments on neptunium, and their order, may be quite different, or they may vanish.", "Neptunium has no stable isotope, so this crystal is radioactive.", "With spin–orbit coupling a gap in r²SCAN is usually too narrow, so it needn't be nearer the real one than the gap without.", "r²SCAN can choose the wrong magnetic order, or give one to a crystal that really has none."], "caution": "Some of these results are doubtful; see the notes after them.", "structure": {"cell": {"a": 10.35, "c": 6.546}, "sites": [["Ce", "8h", 0.2003, 0.4001, 0], ["Np", "2a", 0, 0, 0], ["S", "4d", 0, 0.5, 0.25], ["S", "16i", 0.0995, 0.1982, 0.2476]], "relaxed_in": "r²SCAN", "before_relaxation": {"source": "a calculated one from the Alexandria database", "space_group": "I4/m", "cell": {"a": 10.333, "c": 6.537}, "sites": [["Ce", "8h", 0.2005, 0.4001, 0], ["Np", "2a", 0, 0, 0], ["S", "4d", 0, 0.5, 0.25], ["S", "16i", 0.0991, 0.1969, 0.2463]]}}, "values": {"formation_energy_eV_per_atom": -1.992, "energy_above_hull_meV_per_atom": 46, "cohesive_energy_eV_per_atom": 5.31, "band_gap_eV": 1.01, "gap_is_direct": true, "least_direct_gap_eV": 1.01, "density_g_per_cm3": 5.3, "volume_Å3_per_atom": 23.37, "magnetic_order": "antiferromagnetic", "kind_of_order_is_decided_in_this_method": true, "net_moment_μB_per_formula_unit": 0.0, "formation_energy_with_spin_orbit_eV_per_atom": -1.991, "band_gap_with_spin_orbit_eV": 0.85, "dimensions_of_bonding": 3, "is_polar": false, "nearest_neighbours_Å": {"Np–S": 2.81, "Ce–S": 2.84}, "neighbours": {"Ce": "8 S at 2.84 Å [CeS₈ cube]", "Np": "8 S at 2.81 Å [NpS₈ cube]", "S1": "4 Ce at 2.84 Å", "S2": "1 Np at 2.81 Å and 3 Ce at 2.84 Å"}, "lowest_mixture_of_other_formulas": [{"formula": "Ce2NpS5", "space_group": "Pnma", "share_of_atoms": 0.533, "formation_energy_eV_per_atom": -2.264, "structure_is_by_analogy": true}, {"formula": "CeS3", "space_group": "P2_1/m", "share_of_atoms": 0.333, "formation_energy_eV_per_atom": -1.567, "structure_is_by_analogy": true}, {"formula": "Ce3S5", "space_group": "Pnma", "share_of_atoms": 0.133, "formation_energy_eV_per_atom": -2.314, "structure_is_by_analogy": true}], "energy_above_that_mixture_meV_per_atom": 46}, "notes_on_the_results": {"notes": ["Through its 8 S, Ce shares edges with 9 Ce and 3 Np. Through its 8 S, Np shares edges with 12 Ce.", "The relaxed crystal is itself among the listed phases, one from Alexandria.", "Its gap is called direct or indirect in the zone of the magnetic cell, which is twice as large as the crystal's primitive cell and folds its bands. r²SCAN puts the filled 5f levels of neptunium too high and the empty ones too low, so the real gap may be much wider than r²SCAN's.", "Its Ce comes out tetravalent, with no moment, which is doubtful in a compound without N, O, F or Cl: in our tests Ce was trivalent in all 30 such compounds that had a gap and a measured structure, though most of their formulas ask for that. So the real crystal, if it exists, may have moments on Ce, and then a narrower gap or none, whatever the method's usual error."]}, "run_times": {"relaxation_and_ground_state": ["The learned potential PET-OMat, first guess at the structure, which DFT may not use (15 atoms): 8 s on 4 vCPUs (Intel Xeon).", "r²SCAN single point, 6 runs: from 39 s (15 atoms, 3×3×3 k-mesh, spin-polarised, light settings) to 2.6 min (30 atoms, 12 k-points, spin-polarised, light settings) on 4 vCPUs (Intel Xeon), summing to 7.9 min.", "r²SCAN single point, 5 runs (spin-polarised): from 19 s (30 atoms, 12 k-points, light settings) to 2.8 min (30 atoms, 96 k-points) on 16 vCPUs, summing to 4.6 min.", "r²SCAN relaxation (15 atoms, 48 k-points, spin-polarised, 5 steps): 93 s on 16 vCPUs (Intel Xeon).", "r²SCAN single point with band energies, 3 runs (30 atoms, spin-polarised): from 57 s (12 k-points, bands at 11 k-points) to 10 min (96 k-points, bands at 89 k-points) on 16 vCPUs, summing to 19 min.", "r²SCAN+SOC single point with band energies, 2 runs (30 atoms, 12 k-points): 15 min (bands at 11 k-points) and 94 min (with a search for the band edges over many further k-points) on 16 vCPUs.", "Together these used 36 vCPU-hours."]}}